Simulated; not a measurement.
{"formula": "K4LiRh3O8", "space_group": "R-3m", "property": "band gap", "method": {"name": "HSE06, without phonons or spin–orbit coupling", "program": "dft", "known_error": "In our one test on a magnet of a 4d or 5d metal HSE06's gap was about 2 eV wider than the measured one, and in 44 magnetic insulators of 3d metals it missed by 0.7 eV on average."}, "notes": ["An atomic sphere holds only a third to three quarters of a 4d or 5d ion's spin.", "The remaining notes are on the crystal's structure and ground state.", "r²SCAN can choose the wrong magnetic order, or give one to a crystal that really has none."], "caution": "Some of these results are doubtful; see the notes after them.", "values": {"band_gap_eV": 1.07, "gap_type": null, "least_direct_gap_eV": null, "sizes_of_the_largest_moments_within_atomic_spheres_μB": {"Rh": 0.51, "O": 0.12}}, "structure": {"cell": {"a": 6.313, "c": 17.36}, "sites": [["K", "3a", 0, 0, 0], ["K", "9e", 0.5, 0, 0], ["Li", "3b", 0, 0, 0.5], ["Rh", "9d", 0.5, 0, 0.5], ["O", "6c", 0, 0, 0.2248], ["O", "18h", 0.1556, 0.8444, 0.1094]], "relaxed_in": "r²SCAN", "starting_structure": "a calculated one from the Alexandria database"}, "ground_state": {"method": "r²SCAN", "program": "dft", "energy_above_hull_meV_per_atom": 0, "band_gap_eV": 0.06, "magnetic_order": "antiferromagnetic"}, "notes_on_the_results": {"notes": ["Whether the gap is direct is left open, since the calculated cell, of 32 atoms, is nearly 8 copies of a smaller one, whose bands it folds together.", "HSE06 can hold up moments and open a false gap in a compound of a 4d or 5d metal that is really a metal, as many ruthenates and molybdates are.", "The remaining notes are on the crystal's structure and ground state.", "In its magnetic order, a distortion strains the crystal by up to 0.2% and shifts atoms by up to 0.02 Å, which is averaged out in the structure that is given.", "The ground state leaves out spin–orbit coupling, which is strong on Rh, and can change or remove the moments, and with them the order and any gap."]}, "run_times": {"this_property": ["HSE06 single point with band energies, 2 runs (32 atoms, 18 k-points, spin-polarised): 74 s (bands at 5 k-points) and 75 s (bands at 7 k-points) on 16 vCPUs (AMD EPYC)."]}}